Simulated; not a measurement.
{"material": "amorphous SiO₂/largely crystalline HfO₂ with an oxide layer of 75% Sn and 25% Mo", "family": "dipole layers between amorphous silica and largely crystalline hafnia", "design": {"dopant": "Sn", "codopant": "Mo", "share": 25}, "added_cations_1e14_per_cm2": {"Mo": 1.81, "Sn": 5.44}, "method": "Learned potentials made this structure. NEP89 quenched the two films, and PET-MAD relaxed them, and then, with every mass set to 25 u, melted the middle of the stack at 5000 K, held it at 3200 K for 4.5 ps, cooled it to 1400 K in 9 ps and then to 100 K, and relaxed it. r²SCAN at 500 eV (PAW, Γ point, dipole correction) then relaxed it for up to 12 steps, towards 0.12 eV/Å. Atoms tagged 0 stayed where the potentials put them, and those tagged 2 moved as one body. The undoped stacks' and crystalline oxides' values were calculated beforehand in the DFT code, with the same PAW files. A threshold shift is the vacuum step of a blank, which is the same stack with a layer of HfO₂, less this stack's.", "check_against_measurements": "This method missed its check: for six elements, differences between mean shifts were 0.32 V off, where 0.25 was allowed and predicting no change gives 0.44. That supports a large change's direction, and not its size. The other quantities are unchecked. No measured shift was compared for Mo. No measured shift was compared for Sn.", "limits": "There is no silicon channel, gate metal or fixed charge, and the layer was put at the interface by hand. The potentials have no explicit long-range electrostatics. PET-MAD's energies favour large dipoles more than r²SCAN's do, so it probably exaggerates differences between layers. The slab's free faces can set its gap. The melt's height is fixed by an assumed volume for each oxide, which the added thickness mostly repeats.", "note": "This is one small glass. Its step scatters from glass to glass by 0.6 to 1.2 V, depending on the layer, so only the mean of many is a prediction. A state's shares are as the DFT code divides it among the atoms, and another division would give other shares.", "zero_of_the_shifts": "The blank only adds HfO₂ to HfO₂, which should shift nothing, yet its vacuum step lies 0.26 ± 0.05 V from that of the stack with no layer, for an unknown cause. So the zero of these shifts is unsure by about that much, and those from the blank were mostly more negative than the measured ones. This layer's mean shift is negative from the blank and positive from the stack with no layer, so the calculation doesn't show which way it moves a threshold.", "threshold_shift_of_all_cells_V": {"mean": -0.128, "standard_error": 0.074, "cells": 120, "mean_from_the_stack_with_no_layer": 0.146}, "r2SCAN": {"vacuum_step_hafnia_less_silica_eV": -1.075, "slab_gap_eV": 2.165, "highest_filled_state_shares": {"O": 0.96, "Si": 0.0, "Hf": 0.04, "Mo": 0.0, "Sn": 0.0}, "lowest_empty_state_shares": {"O": 0.39, "Si": 0.01, "Hf": 0.02, "Mo": 0.58, "Sn": 0.0}, "threshold_shift_V": -0.509, "largest_force_left_eV_per_angstrom": 0.106, "dopants": {"Mo": {"effective_coordination_number": 4.36, "oxygen_bond_angstrom": 1.816, "share_of_its_oxygens_on_Si": 0.2, "share_of_its_oxygens_on_Hf": 0.6}, "Sn": {"effective_coordination_number": 4.74, "oxygen_bond_angstrom": 1.993, "share_of_its_oxygens_on_Si": 0.35, "share_of_its_oxygens_on_Hf": 0.65}}, "Si_O_Si_bridges": 40, "oxygens_on_one_Si": 16, "O_O_bonds": 0}, "structure_from_the_learned_potentials": {"cell_angstrom": [10.5, 10.5, 30.0], "elements": "O O Si O O O O Si O O O Si O O O Si O Si Si O O O O O O O Si O Si Si O O O Si O O Si O Si O Si O O O O Si O O Si O Si O O O O Si O O Si O O Si Si O O Si Si O Si Si O O O Hf O Hf O Hf Hf Hf Hf Hf O O O O O Hf O O O O O O O Hf O Hf O Hf O Hf O O Hf O Hf O Hf O O O Hf O O O O Hf O O O O O Hf O Hf Hf O O O Hf O Hf O O O O Hf O Hf O O O O Mo O Sn O Sn O O Sn Mo O O O O Sn O O O Sn Sn O O O O O O O", "tags": "01110110011110011111010011011001010100000110011000001100011110110000110111122212122222121112121122212221112212111122212212121121121111112222212111111111111111111111111111", "positions_angstrom": [[8.967, 6.445, 8.402], [2.144, 1.992, 15.807], [0.223, 2.361, 11.365], [5.14, 6.784, 9.852], [9.405, 0.626, 8.288], [5.614, 6.202, 15.286], [9.285, 5.106, 10.538], [9.169, 3.607, 6.534], [5.308, 5.463, 5.575], [3.596, 0.666, 13.92], [7.332, 0.58, 9.982], [2.957, 9.747, 14.082], [5.549, 9.244, 10.532], [7.286, 8.563, 8.166], [1.901, 3.538, 7.815], [8.267, 9.214, 14.826], [8.201, 7.655, 15.382], [1.942, 4.272, 9.248], [8.927, 0.213, 9.75], [2.653, 9.705, 9.967], [4.008, 9.13, 7.655], [3.526, 4.754, 9.437], [6.119, 5.39, 8.007], [0.86, 5.498, 9.076], [3.088, 5.694, 16.283], [9.228, 2.322, 18.216], [3.455, 10.267, 8.651], [9.586, 3.168, 12.196], [2.28, 8.803, 11.25], [6.698, 5.622, 6.456], [3.082, 10.198, 5.493], [9.927, 1.071, 10.71], [2.336, 0.606, 7.827], [7.792, 6.992, 16.797], [7.866, 4.524, 6.108], [1.3, 1.842, 12.44], [9.377, 0.523, 6.662], [7.292, 7.122, 6.1], [1.704, 3.716, 6.213], [3.676, 7.601, 5.36], [1.979, 0.696, 6.232], [2.006, 9.517, 12.752], [3.895, 8.438, 14.383], [3.804, 6.419, 7.539], [4.608, 0.813, 9.173], [5.573, 2.075, 13.0], [5.389, 0.987, 11.793], [8.884, 2.026, 6.209], [8.414, 7.812, 9.077], [9.402, 3.874, 8.119], [4.685, 5.792, 8.73], [0.396, 0.261, 6.084], [1.178, 3.262, 10.324], [3.537, 7.849, 11.54], [2.661, 4.949, 5.65], [9.754, 5.168, 9.024], [0.123, 4.007, 5.851], [7.117, 2.478, 12.819], [8.236, 3.637, 12.966], [9.727, 1.881, 15.754], [7.72, 7.143, 10.422], [7.172, 8.71, 6.532], [8.341, 6.058, 11.467], [4.325, 3.082, 12.922], [8.358, 9.813, 6.163], [4.127, 9.036, 6.038], [3.829, 6.07, 5.957], [2.122, 2.226, 5.656], [5.085, 7.8, 11.065], [5.75, 0.337, 10.349], [5.762, 9.239, 5.866], [9.21, 9.088, 9.746], [0.164, 4.631, 16.789], [2.041, 3.957, 16.474], [3.735, 7.835, 17.491], [3.887, 9.475, 23.106], [0.385, 5.594, 24.586], [2.134, 1.639, 24.209], [2.198, 7.492, 15.846], [7.382, 4.231, 23.116], [5.775, 5.59, 20.544], [2.135, 6.891, 24.214], [9.125, 5.641, 22.634], [7.387, 8.039, 24.64], [9.123, 0.391, 22.622], [0.385, 8.037, 24.636], [2.4, 4.543, 18.699], [0.384, 4.228, 23.111], [5.537, 1.984, 18.695], [0.683, 7.427, 16.956], [7.34, 4.353, 20.969], [5.638, 8.361, 22.825], [3.955, 4.348, 20.923], [2.134, 5.64, 22.63], [2.437, 9.892, 18.792], [8.814, 3.775, 16.443], [7.382, 2.786, 24.638], [7.384, 9.477, 23.106], [9.131, 3.115, 22.822], [7.287, 8.67, 19.125], [9.134, 8.361, 22.822], [0.384, 9.476, 23.107], [7.379, 0.344, 24.58], [0.426, 4.359, 20.996], [9.257, 0.32, 20.562], [7.404, 9.732, 20.953], [9.13, 1.64, 24.208], [5.633, 3.114, 22.824], [2.066, 0.641, 20.473], [5.636, 5.643, 22.632], [3.881, 6.81, 20.272], [9.09, 6.84, 12.648], [2.598, 2.46, 13.73], [6.816, 9.387, 14.119], [3.886, 0.341, 24.579], [2.136, 3.112, 22.819], [0.385, 2.784, 24.631], [9.172, 3.451, 20.295], [5.632, 0.392, 22.62], [3.885, 8.036, 24.636], [6.815, 7.166, 20.23], [2.135, 8.361, 22.822], [7.75, 5.414, 16.722], [5.636, 6.89, 24.218], [5.542, 9.705, 19.149], [3.926, 3.163, 19.179], [5.633, 1.637, 24.209], [6.41, 7.627, 17.422], [3.642, 9.698, 21.02], [0.377, 0.344, 24.579], [5.856, 0.844, 20.444], [7.737, 1.781, 20.53], [2.114, 5.511, 20.486], [8.629, 10.203, 18.721], [9.56, 9.435, 13.906], [2.405, 1.906, 18.581], [7.382, 5.594, 24.596], [9.134, 6.892, 24.218], [3.882, 2.784, 24.638], [3.885, 4.228, 23.113], [2.132, 0.389, 22.626], [0.105, 1.796, 20.424], [3.885, 5.594, 24.588], [3.941, 1.711, 20.664], [5.471, 1.966, 16.536], [5.601, 1.86, 14.722], [3.811, 8.569, 19.379], [5.908, 7.226, 12.315], [4.86, 6.184, 17.123], [0.981, 6.888, 19.722], [1.305, 7.191, 14.166], [0.076, 8.029, 12.942], [9.354, 0.857, 17.126], [7.5, 4.918, 12.258], [8.555, 3.94, 14.52], [1.954, 4.12, 14.544], [4.281, 3.294, 16.821], [2.44, 0.49, 17.08], [0.409, 0.137, 17.393], [5.278, 4.962, 18.627], [8.755, 7.483, 18.034], [10.375, 6.224, 18.256], [5.739, 7.749, 14.15], [4.549, 0.44, 16.764], [2.119, 9.64, 15.524], [0.874, 8.034, 11.131], [0.481, 9.802, 20.966], [9.174, 4.793, 18.884], [8.255, 10.157, 16.157], [7.22, 2.332, 16.721]]}, "structure_after_r2SCAN": {"cell_angstrom": [10.5, 10.5, 30.0], "elements": "O O Si O O O O Si O O O Si O O O Si O Si Si O O O O O O O Si O Si Si O O O Si O O Si O Si O Si O O O O Si O O Si O Si O O O O Si O O Si O O Si Si O O Si Si O Si Si O O O Hf O Hf O Hf Hf Hf Hf Hf O O O O O Hf O O O O O O O Hf O Hf O Hf O Hf O O Hf O Hf O Hf O O O Hf O O O O Hf O O O O O Hf O Hf Hf O O O Hf O Hf O O O O Hf O Hf O O O O Mo O Sn O Sn O O Sn Mo O O O O Sn O O O Sn Sn O O O O O O O", "tags": "01110110011110011111010011011001010100000110011000001100011110110000110111122212122222121112121122212221112212111122212212121121121111112222212111111111111111111111111111", "positions_angstrom": [[8.967, 6.445, 8.402], [2.302, 1.975, 15.777], [0.268, 2.345, 11.354], [5.164, 6.799, 9.825], [9.405, 0.626, 8.288], [5.778, 6.196, 15.24], [9.294, 5.099, 10.536], [9.169, 3.607, 6.534], [5.308, 5.463, 5.575], [3.701, 0.657, 13.872], [7.349, 0.571, 9.96], [3.074, 9.739, 14.048], [5.561, 9.254, 10.544], [7.286, 8.563, 8.166], [1.901, 3.538, 7.815], [8.413, 9.204, 14.797], [8.405, 7.655, 15.366], [1.947, 4.276, 9.242], [8.945, 0.207, 9.75], [2.679, 9.701, 9.97], [4.008, 9.13, 7.655], [3.531, 4.76, 9.439], [6.119, 5.39, 8.007], [0.86, 5.498, 9.076], [3.272, 5.678, 16.241], [9.372, 2.329, 18.18], [3.455, 10.267, 8.651], [9.658, 3.182, 12.184], [2.326, 8.794, 11.247], [6.698, 5.622, 6.456], [3.082, 10.198, 5.493], [9.946, 1.061, 10.716], [2.336, 0.606, 7.827], [7.978, 6.976, 16.765], [7.866, 4.524, 6.108], [1.36, 1.829, 12.419], [9.377, 0.523, 6.662], [7.292, 7.122, 6.1], [1.704, 3.716, 6.213], [3.676, 7.601, 5.36], [1.979, 0.696, 6.232], [2.089, 9.502, 12.75], [4.022, 8.431, 14.324], [3.804, 6.419, 7.539], [4.608, 0.813, 9.173], [5.662, 2.087, 12.976], [5.451, 1.008, 11.77], [8.884, 2.026, 6.209], [8.414, 7.812, 9.077], [9.402, 3.874, 8.119], [4.685, 5.792, 8.73], [0.396, 0.261, 6.084], [1.202, 3.257, 10.314], [3.572, 7.827, 11.528], [2.661, 4.949, 5.65], [9.754, 5.168, 9.024], [0.123, 4.007, 5.851], [7.206, 2.48, 12.801], [8.316, 3.642, 12.965], [9.922, 1.903, 15.71], [7.741, 7.145, 10.431], [7.172, 8.71, 6.532], [8.371, 6.061, 11.47], [4.418, 3.099, 12.914], [8.358, 9.813, 6.163], [4.127, 9.036, 6.038], [3.829, 6.07, 5.957], [2.122, 2.226, 5.656], [5.115, 7.797, 11.047], [5.768, 0.342, 10.33], [5.762, 9.239, 5.866], [9.222, 9.081, 9.745], [0.349, 4.621, 16.746], [2.219, 3.937, 16.441], [3.927, 7.827, 17.429], [4.128, 9.48, 23.043], [0.626, 5.598, 24.523], [2.375, 1.643, 24.146], [2.372, 7.461, 15.78], [7.623, 4.236, 23.053], [6.002, 5.584, 20.485], [2.376, 6.895, 24.151], [9.366, 5.646, 22.571], [7.628, 8.043, 24.578], [9.364, 0.395, 22.56], [0.626, 8.041, 24.573], [2.621, 4.521, 18.648], [0.625, 4.232, 23.048], [5.765, 1.961, 18.631], [0.88, 7.414, 16.911], [7.567, 4.36, 20.905], [5.878, 8.365, 22.762], [4.186, 4.343, 20.862], [2.375, 5.645, 22.567], [2.627, 9.873, 18.739], [8.992, 3.776, 16.425], [7.623, 2.79, 24.575], [7.625, 9.482, 23.043], [9.372, 3.119, 22.759], [7.502, 8.664, 19.078], [9.375, 8.365, 22.759], [0.624, 9.48, 23.044], [7.62, 0.348, 24.517], [0.656, 4.368, 20.926], [9.488, 0.321, 20.499], [7.64, 9.72, 20.89], [9.371, 1.645, 24.145], [5.874, 3.119, 22.761], [2.283, 0.644, 20.425], [5.877, 5.647, 22.569], [4.108, 6.81, 20.194], [9.145, 6.832, 12.644], [2.686, 2.448, 13.69], [6.958, 9.343, 14.088], [4.127, 0.346, 24.516], [2.377, 3.116, 22.756], [0.626, 2.789, 24.568], [9.391, 3.459, 20.246], [5.873, 0.396, 22.557], [4.126, 8.04, 24.573], [7.024, 7.167, 20.186], [2.376, 8.366, 22.759], [7.905, 5.401, 16.692], [5.877, 6.894, 24.156], [5.758, 9.693, 19.087], [4.154, 3.15, 19.124], [5.873, 1.641, 24.146], [6.593, 7.614, 17.379], [3.871, 9.691, 20.952], [0.617, 0.348, 24.516], [6.084, 0.833, 20.394], [7.952, 1.777, 20.501], [2.342, 5.506, 20.422], [8.827, 10.209, 18.667], [9.694, 9.432, 13.859], [2.629, 1.892, 18.536], [7.622, 5.599, 24.533], [9.374, 6.896, 24.155], [4.122, 2.788, 24.575], [4.126, 4.232, 23.05], [2.373, 0.393, 22.563], [0.336, 1.798, 20.361], [4.125, 5.598, 24.525], [4.176, 1.712, 20.613], [5.645, 1.94, 16.499], [5.704, 1.848, 14.686], [4.021, 8.57, 19.308], [5.964, 7.202, 12.273], [5.047, 6.174, 17.084], [1.222, 6.889, 19.653], [1.416, 7.136, 14.133], [0.163, 7.974, 12.944], [9.519, 0.868, 17.07], [7.552, 4.924, 12.284], [8.68, 3.936, 14.507], [2.094, 4.115, 14.519], [4.465, 3.277, 16.77], [2.615, 0.474, 17.04], [0.582, 0.163, 17.348], [5.497, 4.939, 18.564], [8.953, 7.469, 17.994], [10.58, 6.229, 18.218], [5.858, 7.732, 14.103], [4.714, 0.415, 16.716], [2.271, 9.612, 15.506], [0.916, 8.032, 11.127], [0.712, 9.805, 20.897], [9.377, 4.806, 18.839], [8.403, 10.183, 16.094], [7.4, 2.325, 16.63]]}, "run_times": ["melt and quench of 2 cells with the learned potential PET-MAD, 64 runs (170 atoms): 3,435 to 5,877 s each on 4 vCPUs (AMD EPYC, Intel Xeon).", "r²SCAN relaxation, 128 runs (170 atoms): 149 to 1,060 s each on 16 vCPUs (AMD EPYC, Intel Xeon).", "HSE06 single point, 3 runs (170 atoms): 478 to 799 s each on 16 vCPUs (AMD EPYC, Intel Xeon)."]}